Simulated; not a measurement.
{"formula": "Sr7ZrSi6O21", "space_group": "R-3", "property": "electronic permittivity and Born charges", "method": {"name": "HSE06 perturbation theory, with the ions held, on the structure from r²SCAN", "program": "dft", "known_error": "In our tests of HSE06 on 19 crystals without moments, the electronic permittivity was typically 2% from the measured one, and at worst 35% too low."}, "notes": ["The indices and the reflectance, at normal incidence, hold well below the gap and above the vibrations, and the polarisability is by Clausius and Mossotti's relation. A single permittivity is a mean over directions, and the single index and the reflectance follow from the mean electronic permittivity. The principal indices are listed lowest first, and the birefringence is their spread.", "Tensors have x along a and y in the plane of a and b, and a Born tensor is that of the atom at its site's listed position, with a row for each direction of the field. An element's sites are numbered in the structure's order.", "The remaining notes are on the crystal's structure and ground state.", "The gap in r²SCAN is typically 20 to 30% too narrow, by our tests."], "caution": "Some of these results are doubtful; see the notes after them.", "values": {"electronic_permittivity": 2.79, "refractive_index": 1.67, "principal_refractive_indices": [1.668, 1.671, 1.671], "birefringence": 0.003, "reflectance_below_the_gap": 0.063, "electronic_polarisability_Å3_per_formula_unit": 45.4, "electronic_permittivity_tensor": [[2.79, 0, 0], [0, 2.79, 0], [0, 0, 2.78]], "born_charges_e": [{"site": "Sr1", "mean": 2.5, "tensor": [[2.47, -0.07, 0], [0.07, 2.47, 0], [0, 0, 2.57]]}, {"site": "Sr2", "mean": 2.47, "tensor": [[2.32, 0.04, 0.03], [-0.02, 2.62, -0.02], [0.1, -0.06, 2.47]]}, {"site": "Zr", "mean": 5.14, "tensor": [[5.25, 0.36, 0], [-0.36, 5.25, 0], [0, 0, 4.93]]}, {"site": "Si", "mean": 3.09, "tensor": [[2.99, 0.01, 0.08], [0.24, 3.24, -0.23], [-0.08, -0.19, 3.05]]}, {"site": "O1", "mean": -1.99, "tensor": [[-1.7, -0.59, -0.37], [-0.72, -2.64, -0.73], [-0.29, -0.59, -1.61]]}, {"site": "O2", "mean": -2.12, "tensor": [[-1.76, 0.32, -0.32], [0.34, -2.43, 1.09], [-0.34, 1.03, -2.15]]}, {"site": "O3", "mean": -1.91, "tensor": [[-2.13, 0.16, -0.3], [0.15, -1.8, 0.08], [-0.38, 0.09, -1.81]]}, {"site": "O4", "mean": -1.81, "tensor": [[-1.77, 0.11, -0.22], [0.09, -1.67, -0.19], [-0.28, -0.25, -2.0]]}]}, "structure": {"cell": {"a": 13.467, "c": 9.712}, "sites": [["Sr", "3a", 0, 0, 0], ["Sr", "18f", 0.0284, 0.4522, 0.3222], ["Zr", "3b", 0, 0, 0.5], ["Si", "18f", 0.0553, 0.2198, 0.2612], ["O", "9e", 0.5, 0, 0], ["O", "18f", 0.0077, 0.8743, 0.6164], ["O", "18f", 0.0355, 0.7412, 0.7845], ["O", "18f", 0.073, 0.8909, 0.1394]], "relaxed_in": "r²SCAN", "starting_structure": "a calculated one from the Materials Project"}, "ground_state": {"method": "r²SCAN", "program": "dft", "energy_above_hull_meV_per_atom": 24, "magnetic_order": "none"}, "notes_on_the_results": {"notes": ["The structure's stability wasn't tested in HSE06. In r²SCAN a vibration at Γ is imaginary, at 51i cm⁻¹."]}, "run_times": {"this_property": ["HSE06 single point (35 atoms, 2×2×2 k-mesh): 15 s on 16 vCPUs (Intel Xeon).", "HSE06 DFPT permittivity and Born charges with their ground state (35 atoms, 2×2×2 k-mesh, further k-points of its own for the field's response): 67 s on 32 vCPUs (Intel Xeon).", "Together these used 40 vCPU-minutes."]}}